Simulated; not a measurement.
{"material": "amorphous HfAl₂O₅", "defect": "Sn in place of Hf", "method": "These results are calculated by density functional theory, in the hybrid HSE06 unless a key names another functional. The film is modelled by 6 periodic cells, with no surface, which were chosen from 8 for a low energy and a wide gap. First the learned potential PET-MAD-S 1.6 quenched them from the melt at about 70 K/ps, with springs to keep hot anions from pairing. r²SCAN then aged each by keeping whichever of over 100 local disturbances lowered it, and r²SCAN+rVV10 relaxed it to zero stress. Plain r²SCAN then relaxed its atoms once more. Each site is a random Hf atom of a cell. The film only relaxes about the defect, and isn't melted or annealed with it, so an impurity that was there during growth may be bonded otherwise. Our plane-wave PAW DFT code relaxed each charge at fixed volume and spin, first in r²SCAN (500 eV) from distorted starts and from the neighbouring charges' structures, and then in HSE06 (450 eV) from the best of those, at the k-point (¼, ¼, ¼), with Γ too for the band edges. Spin–orbit coupling and zero-point motion are left out. Charged cells have Kumagai and Oba's correction, and vertical levels that of Gake et al., both in our own code, with the film's dielectric constants from perturbation theory in r²SCAN, at Γ in one to three of its cells.", "known_error": "In our tests, mostly on vacancies, H and main-group guests in oxides and nitrides, a site's thermodynamic level in HSE06 moved by 0.05 eV in VASP at the same structures (root mean square), by 0.2 in a cell four times as large, and by 0.2 with 60% more starts, which moved a mean of six sites by 0.1. Most hardly moved, and a few by 1 eV or more. Those starts moved HSE06's vertical levels by 0.4 eV, and formation energies in both HSE06 and r²SCAN by 0.2, apart from two sites in Si₃N₄. Where we compared them, HSE06's gaps of such cells lay from about 1.5 eV under measured ones (SiO₂ and AlN) to about 1 over (Nb₂O₅), so whether a level near an edge is in a real film's gap isn't settled.", "check_against_measurements": "In HSE06, eleven vertical levels in amorphous oxides were 0.9 eV from measured absorption, photoemission and detrapping energies (root mean square), which misses our bar of 0.6, though an absorption also has the attraction that these leave out. The error in a change was 1.2 eV, against 2.1 for predicting none. HSE06's thermodynamic levels in two silicate glasses failed against redox potentials in melts: under 80% of pairs were in order, and changes were worse than predicting none. A melt compensates each charge and these cells don't, and the errors follow the defect's charge, by about 1 eV for each unit.", "definitions": "A level is the Fermi level at which two relaxed charges are equal in energy, whatever barrier lies between them. A vertical level keeps the atoms of its first charge, and has no attraction between electron and hole. Each method's edges are its own highest filled and lowest empty levels of the same cell with nothing added. They can be tail states, and they and the film's own traps can lie on the miscoordinated atoms that a fast quench leaves. U is the level at which a charge gains an electron less that at which it loses one. It is given only at sites where every carrier is on or beside the defect, and the spin on the Sn changes in both steps with no bond between anions made or broken, so its mean needn't be the difference of the mean levels. A carrier counts as spread if under about half of it lies in a sphere of 15 atoms' volume. So small a cell can't hold a shallow, hydrogen-like state. A state with no unpaired electron is spin-restricted. Each method has its own state of each charge, which is the lowest that it found, except that one with a spread carrier has to be 0.7 eV lower to count, and one with a carrier trapped elsewhere 0.5 eV. Charges that weren't tried can be lower, as the film itself can trap further carriers. A bond is any contact within 0.45 Å of the covalent radii's sum that no third atom bridges at over 80°. Formation energies have the Fermi level at the method's own valence edge, and exchange atoms with grey Sn and hcp Hf. They leave out what the glass itself gained, where undoing the defect shows a gain. If the Sn held all the change, its formal valence would be the charge plus 4. An atom's spin or share is that in its Voronoi cell.", "charges_tried": ["+1", "0", "−1", "−2"], "site": "2 of 6", "place_angstrom": [10.46, 7.96, 4.89], "bonds_of_the_Hf_that_was_there_in_r2scan": "O at 2.07, O at 2.10, O at 2.13, O at 2.16, O at 2.22, O at 2.23, O at 2.35, O at 2.57 Å", "the_host_cells_atoms_by_number_of_bonds_in_r2scan": {"Al": {"4": 13, "5": 8, "6": 7}, "Hf": {"6": 6, "7": 7, "8": 1}, "O": {"2": 2, "3": 49, "4": 19}}, "structure_before_relaxing_made_from_the_r2scan_host": {"lattice_angstrom": [[10.732, -0.236, -0.228], [-0.23, 10.615, 0.02], [-0.227, 0.023, 10.949]], "positions_angstrom": {"Al1": [4.7, 9.43, 9.65], "Al2": [2.92, 1.14, 8.83], "Al3": [5.49, 3.4, 0.52], "Al4": [5.31, 6.59, 3.25], "Al5": [2.24, 4.52, 8.93], "Al6": [5.73, 9.26, 7.14], "Al7": [6.22, 8.2, 0.74], "Al8": [2.58, 7.55, 4.81], "Al9": [5.25, 9.54, 4.17], "Al10": [9.05, 7.23, 0.06], "Al11": [7.95, 2.32, 3.15], "Al12": [4.5, 2.11, 3.25], "Al13": [7.86, 7.38, 3.32], "Al14": [5.04, 6.18, 6.59], "Al15": [5.91, 1.43, 9.15], "Al16": [9.43, 2.27, 7.7], "Al17": [-0.6, 1.37, 5.15], "Al18": [4.65, 0.27, 1.13], "Al19": [2.67, 4.89, 3.55], "Al20": [5.08, 3.78, 8.22], "Al21": [10.55, 3.86, 3.59], "Al22": [0.62, 2.43, 10.45], "Al23": [8.09, 4.91, 1.52], "Al24": [1.06, 1.83, 2.57], "Al25": [8.66, 4.99, 9.36], "Al26": [5.43, 4.01, 4.84], "Al27": [6.66, 6.83, 8.88], "Al28": [0.74, 5.28, 6.14], "Hf29": [8.53, -0.19, 9.1], "Hf30": [0.55, 10.45, 7.16], "Hf31": [2.9, 3.01, 6.3], "Hf32": [6.69, 1.67, 5.87], "Hf33": [3.79, 6.57, 0.07], "Hf34": [2.6, 7.97, 8.03], "Hf35": [9.47, 9.7, 1.72], "Hf36": [1.23, 9.52, 10.48], "Hf37": [2.37, 10.08, 3.18], "Hf38": [0.43, 5.35, 0.76], "Hf39": [8.85, 2.06, 0.38], "Hf40": [9.8, 7.6, 8.19], "Hf41": [8.47, 5.2, 6.17], "O42": [7.37, 1.32, 10.04], "O43": [5.61, 3.12, 9.79], "O44": [8.56, 1.0, 2.12], "O45": [9.34, 3.96, -0.15], "O46": [6.26, 10.12, 8.63], "O47": [1.96, 6.53, 0.77], "O48": [9.52, 6.05, 1.44], "O49": [4.96, 7.33, 1.59], "O50": [9.13, 8.64, 3.42], "O51": [10.24, 9.81, 8.72], "O52": [1.07, 6.51, 4.94], "O53": [5.51, 7.72, 10.0], "O54": [2.69, 1.59, 3.19], "O55": [4.2, 3.96, 3.42], "O56": [10.38, 6.22, 6.79], "O57": [1.9, 4.11, 4.96], "O58": [4.45, 4.78, 0.48], "O59": [4.18, 9.16, 7.9], "O60": [0.35, -0.11, 5.1], "O61": [10.02, 4.21, 5.24], "O62": [8.95, 3.92, 7.9], "O63": [4.89, 0.15, 2.99], "O64": [1.16, 4.1, 10.24], "O65": [5.64, 5.45, 8.22], "O66": [8.44, 1.53, 4.71], "O67": [5.61, 9.82, 0.44], "O68": [3.46, 6.46, 3.61], "O69": [-0.24, 8.7, 0.62], "O70": [7.01, 5.95, 2.56], "O71": [1.09, 4.65, 2.64], "O72": [3.33, 3.12, 8.55], "O73": [2.4, 1.25, 7.08], "O74": [1.44, 8.68, 6.45], "O75": [8.18, 8.29, 9.41], "O76": [8.15, 6.2, 7.97], "O77": [7.16, 3.35, 1.19], "O78": [6.3, 2.51, 3.73], "O79": [7.91, 8.2, 1.21], "O80": [7.03, 3.76, 5.82], "O81": [9.57, 8.8, 6.56], "O82": [0.73, 0.12, 2.37], "O83": [0.29, 2.5, 1.15], "O84": [4.73, 2.02, 1.36], "O85": [9.45, 0.06, -0.01], "O86": [5.92, 10.25, 5.67], "O87": [3.42, 6.95, 6.39], "O88": [2.99, 6.09, 9.05], "O89": [5.65, 2.14, 7.56], "O90": [9.93, 6.18, 9.88], "O91": [-0.16, 1.77, 6.82], "O92": [1.49, 4.33, 7.38], "O93": [4.53, 2.18, 5.2], "O94": [6.24, 8.18, 3.67], "O95": [9.89, 1.83, 9.33], "O96": [4.4, 0.63, 9.7], "O97": [8.98, 3.76, 2.75], "O98": [2.82, 10.04, 1.22], "O99": [1.99, 10.06, 8.61], "O100": [8.11, 1.12, 7.39], "O101": [6.15, 7.59, 7.14], "O102": [7.46, 5.95, 10.43], "O103": [1.76, 1.18, 10.21], "O104": [3.13, 8.56, 10.18], "O105": [1.31, 8.53, 3.74], "O106": [0.9, 7.92, 9.18], "O107": [0.13, 2.37, 3.92], "O108": [3.63, 9.02, 4.52], "O109": [5.69, 5.81, 4.9], "O110": [8.69, 6.62, 4.74], "O111": [4.43, 4.34, 6.48], "Sn112": [10.46, 7.96, 4.89]}}, "gap_in_hse06_ev": 5.89, "gap_in_r2scan_ev": 4.81, "levels": [{"charges": "+1/0", "above_valence_edge_in_hse06_ev": 1.18, "below_conduction_edge_in_hse06_ev": 4.71, "above_valence_edge_in_r2scan_ev": 0.5, "notes_on_hse06": ["Here a carrier lies mainly on the film's atoms beyond the defect's first neighbours at charge +1, in a trap that the film has anyway or that the defect made."]}, {"charges": "0/−1", "above_valence_edge_in_hse06_ev": 4.11, "below_conduction_edge_in_hse06_ev": 1.78, "above_valence_edge_in_r2scan_ev": 3.25}, {"charges": "−1/−2", "above_valence_edge_in_hse06_ev": 3.46, "below_conduction_edge_in_hse06_ev": 2.43, "above_valence_edge_in_r2scan_ev": 2.71}, {"charges": "0/−2", "above_valence_edge_in_hse06_ev": 3.79, "below_conduction_edge_in_hse06_ev": 2.1, "above_valence_edge_in_r2scan_ev": 2.98}], "vertical_levels": [{"from_charge": "0", "to_charge": "−1", "above_valence_edge_in_hse06_ev": 5.7, "below_conduction_edge_in_hse06_ev": 0.18}, {"from_charge": "−1", "to_charge": "0", "above_valence_edge_in_hse06_ev": 2.44, "below_conduction_edge_in_hse06_ev": 3.45}, {"from_charge": "−1", "to_charge": "−2", "above_valence_edge_in_hse06_ev": 5.17, "below_conduction_edge_in_hse06_ev": 0.72}, {"from_charge": "−2", "to_charge": "−1", "above_valence_edge_in_hse06_ev": 2.11, "below_conduction_edge_in_hse06_ev": 3.77}], "u_by_charge_in_hse06_ev": {"−1": -0.65}, "gained_by_the_glass_itself_in_hse06_ev": 0.18, "gained_by_the_glass_itself_in_r2scan_ev": 0.26, "states_in_hse06": [{"charge": "+1", "unpaired_electrons": 1, "carriers": "some trapped elsewhere in the film", "lowest_of_the_charges_tried_at_fermi_levels": "below 1.18 eV", "formation_energy_in_r2scan_ev": 5.75, "correction_included_in_hse06_ev": 0.07, "bonds_of_the_added_Sn": "O at 1.99, O at 2.03, O at 2.07, O at 2.08, O at 2.15, O at 2.15 Å", "atoms_with_most_spin": [{"atom": "O99", "spin": 0.48, "from_the_added_atom_angstrom": 4.6, "bonds": "Hf at 2.12, Hf at 2.12, Hf at 2.25 Å"}, {"atom": "O106", "spin": 0.47, "from_the_added_atom_angstrom": 4.6, "bonds": "Hf at 2.02, Hf at 2.11, Hf at 2.17 Å"}], "other_minima": [{"uncorrected_energy_over_this_in_hse06_ev": 1.04, "unpaired_electrons": 1}, {"uncorrected_energy_over_this_in_hse06_ev": 1.11, "unpaired_electrons": 1, "carriers": "on or beside the defect"}], "unpaired_electrons_tried_in_either_method": [1], "starts": {"HSE06": 3, "r²SCAN": 12}, "largest_force_ev_per_angstrom": 0.021, "relaxed_positions_of_atoms_that_moved_over_0.15_angstrom": {"Al2": [3.06, 1.57, 9.25], "Al3": [5.65, 3.4, 0.42], "Al6": [5.55, 9.27, 7.19], "Al12": [4.55, 2.24, 3.16], "Al13": [7.83, 7.38, 3.65], "Al14": [4.87, 6.17, 6.64], "Al17": [-0.77, 1.27, 5.09], "Al18": [4.71, 0.27, 1.28], "Al21": [10.65, 3.77, 3.68], "Al23": [8.14, 4.91, 1.79], "Hf30": [0.7, 10.67, 7.03], "Hf31": [2.76, 2.69, 6.1], "Hf34": [2.47, 7.99, 8.14], "Hf36": [1.37, 9.58, 10.91], "Hf37": [2.44, 10.36, 3.59], "O42": [7.39, 1.17, 10.09], "O43": [5.89, 3.12, 9.7], "O45": [9.42, 3.88, -0.3], "O50": [9.22, 8.36, 3.23], "O51": [9.69, 9.63, 7.77], "O54": [2.75, 1.8, 2.93], "O56": [10.45, 6.03, 7.02], "O58": [4.61, 4.78, 0.42], "O59": [3.99, 9.25, 7.98], "O60": [2.12, 0.73, 5.33], "O63": [4.92, 0.24, 3.13], "O69": [-0.13, 8.69, 0.75], "O70": [7.11, 5.97, 2.81], "O72": [3.45, 3.3, 9.01], "O73": [2.31, 1.47, 7.69], "O74": [0.94, 8.59, 6.74], "O79": [7.94, 8.29, 1.06], "O81": [10.15, 9.97, 5.13], "O84": [4.92, 2.03, 1.33], "O85": [9.65, 0.02, -0.1], "O87": [3.26, 7.0, 6.45], "O88": [2.84, 6.17, 9.08], "O89": [5.44, 2.05, 7.55], "O91": [-0.19, 1.83, 6.67], "O92": [1.6, 4.19, 7.32], "O95": [9.98, 1.68, 9.16], "O98": [2.9, 10.06, 1.46], "O99": [1.54, 9.93, 8.82], "O100": [7.98, 1.24, 7.4], "O101": [5.97, 7.6, 7.21], "O103": [1.83, 1.18, 10.47], "O105": [1.42, 8.66, 3.92], "O106": [0.79, 8.12, 9.42], "O110": [8.71, 6.9, 5.15], "O111": [4.25, 4.24, 6.48], "Sn112": [10.52, 7.97, 4.74]}}, {"charge": "0", "unpaired_electrons": 0, "lowest_of_the_charges_tried_at_fermi_levels": "above 1.18 eV and below 3.79 eV", "formation_energy_in_r2scan_ev": 6.26, "bonds_of_the_added_Sn": "O at 2.00, O at 2.04, O at 2.05, O at 2.08, O at 2.16, O at 2.17 Å", "unpaired_electrons_tried_in_either_method": [0], "starts": {"HSE06": 1, "r²SCAN": 11}, "largest_force_ev_per_angstrom": 0.049, "relaxed_positions_of_atoms_that_moved_over_0.15_angstrom": {"Al2": [2.96, 1.34, 9.14], "Al3": [5.64, 3.39, 0.41], "Al12": [4.55, 2.23, 3.15], "Al13": [7.84, 7.38, 3.61], "Al14": [4.86, 6.15, 6.64], "Al17": [-0.77, 1.26, 5.1], "Al21": [10.64, 3.79, 3.68], "Al23": [8.13, 4.91, 1.77], "Hf30": [0.77, 10.71, 7.04], "Hf31": [2.75, 2.74, 6.02], "Hf34": [2.48, 8.03, 8.15], "Hf36": [1.39, 9.58, 10.76], "Hf37": [2.44, 10.35, 3.56], "O42": [7.4, 1.17, 10.08], "O43": [5.9, 3.12, 9.7], "O45": [9.4, 3.88, -0.28], "O47": [2.04, 6.37, 0.8], "O50": [9.24, 8.38, 3.23], "O51": [9.81, 9.66, 7.87], "O54": [2.74, 1.81, 2.93], "O56": [10.43, 6.07, 7.0], "O57": [1.77, 4.11, 4.85], "O58": [4.61, 4.78, 0.43], "O60": [2.13, 0.71, 5.3], "O69": [-0.11, 8.71, 0.72], "O70": [7.1, 5.97, 2.79], "O72": [3.44, 3.21, 9.03], "O73": [2.24, 1.65, 7.58], "O74": [1.0, 8.62, 6.75], "O75": [8.34, 8.32, 9.46], "O78": [6.3, 2.67, 3.71], "O79": [7.94, 8.28, 1.08], "O81": [10.13, 9.96, 5.19], "O82": [0.74, 0.12, 2.55], "O84": [4.91, 2.02, 1.32], "O85": [9.64, 0.04, -0.1], "O87": [3.27, 7.0, 6.44], "O89": [5.47, 2.04, 7.54], "O91": [-0.2, 1.84, 6.66], "O92": [1.63, 4.26, 7.3], "O95": [9.99, 1.71, 9.17], "O98": [2.87, 10.06, 1.42], "O99": [1.84, 10.17, 8.76], "O101": [6.0, 7.56, 7.19], "O103": [1.81, 1.19, 10.51], "O105": [1.42, 8.67, 3.93], "O106": [0.86, 8.05, 9.41], "O110": [8.69, 6.9, 5.12], "O111": [4.26, 4.23, 6.46]}}, {"charge": "−1", "unpaired_electrons": 1, "carriers": "on or beside the defect", "formation_energy_in_r2scan_ev": 9.51, "correction_included_in_hse06_ev": 0.23, "bonds_of_the_added_Sn": "O at 2.04, O at 2.09, O at 2.10, O at 2.22, O at 2.30, O at 2.47 Å", "atoms_with_most_spin": [{"atom": "Sn112", "spin": 0.41}, {"atom": "O110", "spin": 0.11, "from_the_added_atom_angstrom": 2.5, "bonds": "Al at 1.74, Hf at 1.97, Sn at 2.47 Å"}], "unpaired_electrons_tried_in_either_method": [1], "starts": {"HSE06": 2, "r²SCAN": 18}, "largest_force_ev_per_angstrom": 0.019, "relaxed_positions_of_atoms_that_moved_over_0.15_angstrom": {"Al2": [2.96, 1.33, 9.17], "Al3": [5.62, 3.37, 0.41], "Al12": [4.54, 2.22, 3.14], "Al13": [7.77, 7.32, 3.54], "Al14": [4.89, 6.14, 6.62], "Al17": [-0.75, 1.35, 5.12], "Al23": [8.11, 4.91, 1.69], "Hf30": [0.83, 10.71, 7.02], "Hf31": [2.77, 2.73, 6.01], "Hf34": [2.53, 8.03, 8.15], "Hf36": [1.39, 9.56, 10.76], "Hf37": [2.4, 10.32, 3.56], "O43": [5.89, 3.12, 9.71], "O50": [9.12, 8.43, 3.29], "O51": [9.86, 9.65, 7.85], "O54": [2.74, 1.79, 2.9], "O56": [10.44, 6.03, 7.0], "O57": [1.76, 4.07, 4.85], "O58": [4.61, 4.77, 0.44], "O60": [2.17, 0.77, 5.27], "O72": [3.45, 3.21, 9.05], "O73": [2.31, 1.63, 7.58], "O74": [1.31, 8.74, 6.67], "O75": [8.35, 8.32, 9.43], "O78": [6.29, 2.68, 3.68], "O79": [7.93, 8.28, 1.05], "O81": [10.22, 10.09, 5.16], "O84": [4.9, 2.01, 1.31], "O85": [9.63, 0.02, -0.08], "O89": [5.51, 2.03, 7.54], "O91": [-0.14, 1.91, 6.68], "O92": [1.64, 4.24, 7.31], "O95": [10.01, 1.69, 9.2], "O98": [2.86, 10.03, 1.42], "O99": [1.85, 10.21, 8.83], "O103": [1.84, 1.22, 10.56], "O105": [1.35, 8.67, 3.93], "O106": [0.86, 8.06, 9.35], "O109": [5.54, 5.82, 4.93], "O110": [8.42, 6.62, 4.99], "O111": [4.27, 4.21, 6.46]}}, {"charge": "−2", "unpaired_electrons": 0, "carriers": "on or beside the defect", "lowest_of_the_charges_tried_at_fermi_levels": "above 3.79 eV", "formation_energy_in_r2scan_ev": 12.22, "correction_included_in_hse06_ev": 0.7, "bonds_of_the_added_Sn": "O at 2.06, O at 2.10, O at 2.13, O at 2.45, Hf at 3.24 Å", "unpaired_electrons_tried_in_either_method": [0, 2], "starts": {"HSE06": 1, "r²SCAN": 31}, "largest_force_ev_per_angstrom": 0.032, "relaxed_positions_of_atoms_that_moved_over_0.15_angstrom": {"Al2": [2.97, 1.31, 9.19], "Al11": [7.84, 2.41, 3.04], "Al12": [4.47, 2.25, 3.16], "Al13": [7.72, 7.29, 3.53], "Al17": [-0.79, 1.41, 5.15], "Al18": [4.66, 0.24, 1.28], "Al19": [2.46, 5.07, 3.75], "Al28": [0.78, 5.13, 6.19], "Hf30": [0.86, 10.7, 7.01], "Hf31": [2.8, 2.69, 6.0], "Hf36": [1.39, 9.53, 10.76], "Hf37": [2.35, 10.26, 3.57], "Hf40": [9.93, 7.53, 8.1], "O43": [5.87, 3.13, 9.72], "O50": [8.98, 8.49, 3.3], "O51": [9.9, 9.66, 7.84], "O52": [1.45, 6.18, 4.97], "O54": [2.72, 1.71, 2.89], "O55": [3.99, 4.02, 3.58], "O56": [10.49, 5.93, 7.01], "O57": [1.64, 3.8, 4.84], "O59": [4.13, 9.27, 7.99], "O60": [2.18, 0.74, 5.26], "O62": [8.86, 3.83, 7.99], "O66": [8.27, 1.59, 4.62], "O72": [3.45, 3.2, 9.07], "O73": [2.35, 1.59, 7.58], "O74": [1.45, 8.78, 6.68], "O75": [8.38, 8.3, 9.37], "O78": [6.23, 2.78, 3.63], "O79": [7.94, 8.29, 0.98], "O81": [10.21, 10.17, 5.16], "O82": [0.71, 0.07, 2.52], "O85": [9.61, 0.02, -0.08], "O89": [5.52, 2.03, 7.57], "O91": [-0.13, 1.95, 6.69], "O92": [1.69, 4.18, 7.32], "O95": [10.05, 1.69, 9.21], "O98": [2.86, 9.99, 1.43], "O99": [1.85, 10.22, 8.87], "O103": [1.86, 1.23, 10.59], "O105": [1.3, 8.59, 4.01], "O106": [0.87, 8.05, 9.32], "O107": [-0.04, 2.24, 3.81], "O109": [5.52, 5.82, 4.91], "O110": [8.22, 6.46, 4.94], "O111": [4.29, 4.19, 6.47], "Sn112": [10.3, 8.13, 4.94]}}]}